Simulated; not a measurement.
{"title": "SiH₄(g) → SiH₃* + H*, at neighbouring atoms of two dimers in one row (bare Ge and bare Ge) on Si(001)-2×1", "sort": "dissociative adsorption", "process": "epitaxy on Si from the vapour, or its doping, pretreatment or contamination", "equation": "SiH₄(g) → SiH₃* + H*", "surface": "Si(001)-2×1: rows of dimers, eight to a cell. It is clean. The site is neighbouring atoms of two dimers in one row (Ge and Ge), which are bare. In the equation, * marks a group on the surface.", "molecules": ["silane"], "series": [{"series": "dissociative adsorption, as the site's atoms change (reaction: SiH₄(g) → SiH₃* + H*; crystal: Si; face: (001)-2×1; cover of the other sites: none; site: neighbouring atoms of two dimers in one row)", "what_changes": "the site's atoms", "here": "at neighbouring atoms of two dimers in one row (bare Ge and bare Ge)"}, {"series": "dissociative adsorption, as the site changes (reaction: SiH₄(g) → SiH₃* + H*; crystal: Si; face: (001)-2×1; cover of the other sites: none; site's atoms: Ge and Ge)", "what_changes": "the site", "here": "at neighbouring atoms of two dimers in one row (bare Ge and bare Ge)"}, {"series": "dissociative adsorption, as the reaction changes (crystal: Si; face: (001)-2×1; cover of the other sites: none; at neighbouring atoms of two dimers in one row (bare Ge and bare Ge))", "what_changes": "the reaction", "here": "SiH₄(g) → SiH₃* + H*"}], "method": {"slab": "The slab has 7 atomic layers, and was built at the bulk's r²SCAN+rVV10 lattice constants. Its lowest two layers are held, as is the underside's ending of H. The top's reconstruction and cover were chosen, and weren't tested against others. For this record DFT relaxed all but the 64 held atoms of the slab's 144 (Ge₂Si₁₁₀H₃₂), in a periodic cell of 15.37 by 15.37 Å at 90° (2.36 nm²) that is 25 Å high.", "dft": "Plane-wave PAW DFT in our DFT code, with a cutoff of 510 eV (around which the plane waves fade out), the single k-point (0.25, 0.25), Gaussian smearing of 0.02 eV and a dipole correction. Each gas is one molecule in a box, at the same cutoff. Structures were converged on r²SCAN+rVV10's own forces, to 0.03 eV/Å unless a doubt says otherwise, by our optimiser, in which a learned potential only chooses the next point. Each energy is then a single point with a search for lower electronic states, magnetic ones included. The values in HSE06-D3(BJ), rev-vdW-DF2 and RPBE are such single points on r²SCAN+rVV10's structures, and not those methods' own minima or saddles. RPBE has no dispersion term, so can put a state that dispersion binds, as it does a large adsorbed molecule, far too high.", "search": "Paths were searched with the potential PET-MAD (PET-MAD-S 1.6, learned from r²SCAN without spin), with D3(BJ) added. From 2 choices of reacting atoms it relaxed 107 poses with the bonds half made, tried to climb from 16 of them to saddles, and drove the bonds from 10 other starts, and found 10 paths, repeats included. 2 of the lowest paths were then tried in DFT. The record gives one that runs downhill from the gas if there is one, and otherwise the lowest, preferring those without side reactions. Each saddle has a negative curvature in DFT, and was followed down on both sides. A lower path, or another reaction altogether, may exist. Any barrier between the gas and the path's start wasn't searched for in DFT.", "zero_point_terms": "They are harmonic, from the vibrations of 12 atoms at and around the reacting bonds, with all the others held. Each is for r²SCAN+rVV10's own states, and needn't suit a method whose value is between others.", "warnings": "The optimiser's points go through the program's interface for dynamics, which can warn of a trajectory's energy whenever the search jumps to an unrelated structure. A real change of electronic state at a given structure shows against its single point, and is then listed as a doubt."}, "known_errors": ["This sort of step missed our check against measurements. Against 3 measured activation energies of hydrides' and HCl's sticking on Si(001) and Ge(001), with zero-point terms added and the lowest of our mechanisms for each, r²SCAN+rVV10 was off by 0.33 eV on average (98% of their mean size), and too low in each. On the same structures the error was 0.26 eV (77%) in HSE06-D3(BJ), 0.21 eV (62%) in rev-vdW-DF2, 0.19 eV (57%) in RPBE. An apparent activation energy of sticking is only a rough measure of the saddle's energy from the gas.", "In 94 random steps of this kind, a second search with two to four times the tries found a path more than 0.1 eV lower, or one with no barrier, in 6, where barriers averaged 1.0 eV. Six slower ones hadn't ended, and neither search can find a mechanism that wasn't among its routes.", "On our structures, mostly of non-metals, VASP's single points repeated 133 of r²SCAN+rVV10's barriers to 0.008 eV on average (1% of their mean size), and 159 reaction energies to 0.012 eV (1%). A finer k-mesh moved such values by under 0.01 eV on average (under 1%), and by 0.17 eV at most.", "Energies are electronic ones, extrapolated to no smearing, with no zero-point, thermal or entropy terms and no spin–orbit coupling. They hold for this slab and coverage, and the slab's size wasn't varied for this case."], "doubts": ["Some of these results are doubtful; see the notes after them."], "reacting_bonds": {"site_and_mechanism": "SiH₃ goes to a surface Ge atom and H to the other", "bonds_to_form": ["Si145–Ge15", "H146–Ge11"], "bonds_to_break": ["Si145–H146"]}, "outcome": "One saddle was found on the path.", "values": [{"quantity": "barrier", "definition": "The energy of the saddle less that of the path's start.", "eV": {"r²SCAN+rVV10": 0.55, "HSE06-D3(BJ)": 0.67, "rev-vdW-DF2": 0.59, "RPBE": 0.48}, "agreement": "The slab's 3 methods with dispersion span 0.12 eV, or 22% of r²SCAN+rVV10's value.", "zero_point_term_to_add_eV": {"r²SCAN+rVV10": -0.05}}, {"quantity": "saddle's energy from the gas", "definition": "The energy of the saddle less that of the reactants apart. It's negative where the saddle lies below the gas's level.", "eV": {"r²SCAN+rVV10": 0.18, "HSE06-D3(BJ)": 0.18, "rev-vdW-DF2": 0.26, "RPBE": 0.67}, "agreement": "The slab's 3 methods with dispersion agree on the sign, and span 0.08 eV, or 44% of r²SCAN+rVV10's value. RPBE, without dispersion, has the same sign as r²SCAN+rVV10.", "zero_point_term_to_add_eV": {"r²SCAN+rVV10": -0.02}}, {"quantity": "reverse barrier", "definition": "The energy of the saddle less that of the path's end.", "eV": {"r²SCAN+rVV10": 1.71, "HSE06-D3(BJ)": 1.72, "rev-vdW-DF2": 1.29, "RPBE": 1.34}, "agreement": "The slab's 3 methods with dispersion span 0.43 eV, or 25% of r²SCAN+rVV10's value.", "zero_point_term_to_add_eV": {"r²SCAN+rVV10": -0.06}}, {"quantity": "largest rise", "definition": "Each method's own largest rise from one state to a later one, between the reactants and the products, among the states that it calculated. In r²SCAN+rVV10 it's from the path's start to the saddle.", "eV": {"r²SCAN+rVV10": 0.55, "HSE06-D3(BJ)": 0.67, "rev-vdW-DF2": 0.59, "RPBE": 0.67}, "agreement": "The slab's 3 methods with dispersion span 0.12 eV, or 22% of r²SCAN+rVV10's value.", "zero_point_term_to_add_eV": {"r²SCAN+rVV10": -0.05}}, {"quantity": "adsorption energy", "definition": "The energy of the path's start less that of the reactants apart. It's negative where the gas binds, before it reacts. Only places near the reacting sites were searched.", "eV": {"r²SCAN+rVV10": -0.36, "HSE06-D3(BJ)": -0.49, "rev-vdW-DF2": -0.32, "RPBE": 0.19}, "agreement": "The slab's 3 methods with dispersion agree on the sign, and span 0.17 eV, or 47% of r²SCAN+rVV10's value. RPBE, without dispersion, has the opposite sign to r²SCAN+rVV10.", "zero_point_term_to_add_eV": {"r²SCAN+rVV10": 0.03}}, {"quantity": "reaction energy", "definition": "The energy of the path's end less that of the reactants apart. It's negative where the step releases energy. The product is the minimum in which this path ends, relaxed again from a start with unpaired spins, and may not be the lowest.", "eV": {"r²SCAN+rVV10": -1.52, "HSE06-D3(BJ)": -1.54, "rev-vdW-DF2": -1.03, "RPBE": -0.67}, "agreement": "The slab's 3 methods with dispersion agree on the sign, and span 0.51 eV, or 34% of r²SCAN+rVV10's value. RPBE, without dispersion, has the same sign as r²SCAN+rVV10.", "zero_point_term_to_add_eV": {"r²SCAN+rVV10": 0.04}}], "rate_constants": {"about": "log₁₀ of rates in s⁻¹ over one saddle at one site, by harmonic transition-state theory. Each takes its method's energies, and r²SCAN+rVV10's quantum vibrations of the atoms that the zero-point terms cover, with those under 50 cm⁻¹ raised to that. The spread is that of the methods with dispersion. It isn't the whole error, since tunnelling, other paths, anharmonic motion and the other atoms' entropy are left out. None is given where a barrier is too low for the theory, or from a molecule that the method binds by under 3kT. They haven't been checked against measurements, and aren't rates of growth or etching.", "tables": [{"of": "From the gas over the saddle. It's for a free site and an ideal gas at 1 Torr, and holds while adsorbed molecules mostly desorb again. None is given where they would mostly fill the site.", "rates": [{"celsius": 400, "log10_per_second": {"r²SCAN+rVV10": 1.3, "HSE06-D3(BJ)": 1.4, "rev-vdW-DF2": 0.8, "RPBE": -2.3}, "spread_in_decades": 0.6}, {"celsius": 600, "log10_per_second": {"r²SCAN+rVV10": 1.8, "HSE06-D3(BJ)": 1.8, "rev-vdW-DF2": 1.3, "RPBE": -1.0}, "spread_in_decades": 0.5}, {"celsius": 800, "log10_per_second": {"r²SCAN+rVV10": 2.1, "HSE06-D3(BJ)": 2.1, "rev-vdW-DF2": 1.7, "RPBE": -0.2}, "spread_in_decades": 0.4}, {"celsius": 1000, "log10_per_second": {"r²SCAN+rVV10": 2.4, "HSE06-D3(BJ)": 2.4, "rev-vdW-DF2": 2.0, "RPBE": 0.4}, "spread_in_decades": 0.4}]}, {"of": "From the path's start over the saddle. The molecule can desorb instead, so this doesn't rank gases by how readily they react.", "rates": [{"celsius": 400, "log10_per_second": {"r²SCAN+rVV10": 8.3, "HSE06-D3(BJ)": 7.3, "rev-vdW-DF2": 8.0, "RPBE": null}, "spread_in_decades": 1.0}, {"celsius": 600, "log10_per_second": {"r²SCAN+rVV10": 9.1, "HSE06-D3(BJ)": 8.4, "rev-vdW-DF2": 8.9, "RPBE": null}, "spread_in_decades": 0.7}, {"celsius": 800, "log10_per_second": {"r²SCAN+rVV10": 9.7, "HSE06-D3(BJ)": 9.1, "rev-vdW-DF2": 9.5, "RPBE": null}, "spread_in_decades": 0.6}, {"celsius": 1000, "log10_per_second": {"r²SCAN+rVV10": null, "HSE06-D3(BJ)": 9.6, "rev-vdW-DF2": null, "RPBE": null}}]}, {"of": "Backwards from the path's end over the saddle.", "rates": [{"celsius": 400, "log10_per_second": {"r²SCAN+rVV10": 0.1, "HSE06-D3(BJ)": 0.0, "rev-vdW-DF2": 3.3, "RPBE": 2.9}, "spread_in_decades": 3.3}, {"celsius": 600, "log10_per_second": {"r²SCAN+rVV10": 3.0, "HSE06-D3(BJ)": 2.9, "rev-vdW-DF2": 5.4, "RPBE": 5.1}, "spread_in_decades": 2.5}, {"celsius": 800, "log10_per_second": {"r²SCAN+rVV10": 4.8, "HSE06-D3(BJ)": 4.7, "rev-vdW-DF2": 6.7, "RPBE": 6.5}, "spread_in_decades": 2.0}, {"celsius": 1000, "log10_per_second": {"r²SCAN+rVV10": 6.0, "HSE06-D3(BJ)": 6.0, "rev-vdW-DF2": 7.7, "RPBE": 7.5}, "spread_in_decades": 1.7}]}]}, "notes": ["HSE06-D3(BJ)'s values are less sure, since the program warned of the surface before the step, the path's start, the saddle and the path's end (dispersion reference change)."], "states": {"about": "All of these are r²SCAN+rVV10's, unless a key names another method. An atom's number is its place in the cell, and a bonded neighbour is any atom within about 1.3 times the sum of the covalent radii, which at a saddle can be a mere contact. Energies count from the surface before the step, with any arriving gas far away. An imaginary wavenumber is from DFT's curvature along a direction that the optimiser's model gave, so its size is a lower limit. Stiff vibrations are the harmonic ones above 1300 cm⁻¹, of the atoms around the reacting bonds alone. Bader's charges are left out where their basins were doubtful, and on a slab with covalent bonds between like atoms, where their signs can mislead. Löwdin's are on another scale, and are too positive by the electrons that their orbitals miss, as their mean shows. Atoms' moments are Hirshfeld's. A slab's gap and edges are those of the whole thin slab at its k-points, surface states and underside included, so they aren't the material's own. Those points omit Γ, so they can overstate even the slab's gap, and serve only to compare states. Where a molecule has no bound empty level, its LUMO is a state of its box. The dipole is the whole cell's, and is positive where its positive end is on top.", "in_order": [{"state": "the surface before the step", "is": "a minimum", "bonded_neighbours_Å": {"Ge11": "Si27 2.38, Si23 2.38, Si12 2.41", "Ge15": "Si16 2.45, Si27 2.46, Si31 2.46"}, "loewdin_charges_e": {"Ge11": 0.17, "Ge15": -0.16, "mean of all atoms": 0.04}, "gap_eV": {"r²SCAN+rVV10": 0.61, "HSE06-D3(BJ)": 0.99}, "band_edges_from_the_vacuum_eV": {"r²SCAN+rVV10": {"highest_filled": -5.33, "lowest_empty": -4.73}, "HSE06-D3(BJ)": {"highest_filled": -5.49, "lowest_empty": -4.51}}, "dipole_e_Å": -0.3}, {"state": "the arriving gas", "is": "a molecule of SiH₄", "lengths_Å": {"Si145–H146": 1.48}, "stiff_vibrations_per_cm": [2237, 2242, 2243, 2244], "bonded_neighbours_Å": {"Si145": "H148 1.48, H147 1.48, H146 1.48, H149 1.48", "H146": "Si145 1.48"}, "loewdin_charges_e": {"Si145": 0.56, "H146": -0.08, "mean of all atoms": 0.05}, "homo_lumo_gap_eV": {"r²SCAN+rVV10": 8.81, "HSE06-D3(BJ)": 9.0}}, {"state": "the path's start", "is": "a minimum", "energy_eV": -0.36, "lengths_Å": {"Si145–Ge15": 4.54, "H146–Ge11": 2.0, "Si145–H146": 1.53}, "stiff_vibrations_per_cm": [1890, 2239, 2262, 2273], "bonded_neighbours_Å": {"Ge11": "Si27 2.39, Si23 2.40, Si12 2.45", "Ge15": "Si16 2.44, Si27 2.46, Si31 2.46", "Si145": "H148 1.48, H147 1.48, H149 1.48, H146 1.53", "H146": "Si145 1.53"}, "loewdin_charges_e": {"Ge11": 0.15, "Ge15": -0.19, "Si145": 0.62, "H146": -0.07, "mean of all atoms": 0.04}, "gap_eV": {"r²SCAN+rVV10": 0.63, "HSE06-D3(BJ)": 1.0}, "dipole_e_Å": -0.07}, {"state": "the saddle", "is": "a saddle", "energy_eV": 0.18, "lengths_Å": {"Si145–Ge15": 2.79, "H146–Ge11": 1.8, "Si145–H146": 1.71}, "angles_deg": {"H146–Si145–Ge15": 74, "Si145–H146–Ge11": 164}, "imaginary_wavenumber_per_cm": 317, "stiff_vibrations_per_cm": [1344, 2150, 2181, 2207], "bonded_neighbours_Å": {"Ge11": "H146 1.80, Si27 2.37, Si23 2.43, Si12 2.49", "Ge15": "Si27 2.39, Si16 2.43, Si31 2.45, Si145 2.79", "Si145": "H147 1.49, H149 1.49, H148 1.49, H146 1.71, Ge15 2.79", "H146": "Si145 1.71, Ge11 1.80"}, "loewdin_charges_e": {"Ge11": 0.11, "Ge15": -0.13, "Si145": 0.52, "H146": -0.09, "mean of all atoms": 0.04}, "gap_eV": {"r²SCAN+rVV10": 0.6, "HSE06-D3(BJ)": 0.97}, "dipole_e_Å": -0.25}, {"state": "the path's end", "is": "a minimum", "energy_eV": -1.52, "lengths_Å": {"Si145–Ge15": 2.37, "H146–Ge11": 1.53, "Si145–H146": 4.07}, "stiff_vibrations_per_cm": [2068, 2194, 2215, 2226], "bonded_neighbours_Å": {"Ge11": "H146 1.53, Si27 2.39, Si23 2.39, Si12 2.45", "Ge15": "Si145 2.37, Si31 2.40, Si27 2.40, Si16 2.44", "Si145": "H148 1.48, H149 1.48, H147 1.49, Ge15 2.37", "H146": "Ge11 1.53"}, "loewdin_charges_e": {"Ge11": 0.04, "Ge15": -0.08, "Si145": 0.45, "H146": -0.01, "mean of all atoms": 0.04}, "moments_muB": {"cell": 0.0, "Si16": -0.56, "Si12": 0.56}, "gap_eV": {"r²SCAN+rVV10": 0.59, "HSE06-D3(BJ)": 0.95}, "dipole_e_Å": -0.17}]}, "structures": {"about": "Positions in Å of the reacting groups and the atoms that hold them, with the vacuum along +z. The slab is periodic in its plane, so two bonded atoms may be printed a cell apart. The minima and saddles are r²SCAN+rVV10's.", "the path's start": "Ge11 8.64 7.69 14.69; Si12 11.01 7.69 15.33; Ge15 8.28 11.53 15.40; Si16 10.57 11.52 14.55; Si23 7.81 5.63 13.78; Si27 7.80 9.74 13.79; Si31 7.79 13.35 13.81; Si145 6.50 7.68 16.99; H146 7.98 7.67 16.58; H147 5.92 8.91 16.42; H148 5.92 6.44 16.43; H149 6.49 7.68 18.47", "the saddle": "Ge11 8.55 7.79 14.86; Si12 10.99 7.72 15.33; Ge15 8.30 11.37 15.15; Si16 10.66 11.48 14.53; Si23 7.78 5.70 13.88; Si27 7.81 9.65 13.58; Si31 7.74 13.36 13.85; Si145 7.26 9.91 17.29; H146 8.02 8.76 16.28; H147 5.90 10.04 16.70; H148 7.22 8.80 18.29; H149 7.60 11.09 18.14", "the path's end": "Ge11 8.35 7.66 15.02; Si12 10.79 7.69 14.96; Ge15 8.41 11.54 15.05; Si16 10.84 11.56 14.93; Si23 7.80 5.67 13.80; Si27 7.78 9.61 13.76; Si31 7.78 13.45 13.73; Si145 7.44 11.66 17.21; H146 7.83 7.68 16.46; H147 5.96 11.65 17.06; H148 7.85 10.50 18.04; H149 7.85 12.92 17.87"}, "notes_on_the_results": {"doubts": ["A further relaxation, which began with an unpaired electron on each lone dangling bond, lowered the path's end by 0.17 eV in r²SCAN+rVV10, and the values use that form. The way to it wasn't calculated, and any other state with two such bonds may be too high by about as much."]}, "run_times": ["relaxations with the learned potential PET-MAD and D3(BJ) (144 atoms): 35 s on 8 vCPUs (Intel Xeon).", "r²SCAN+rVV10 relaxation in our DFT code, with the learned potential PET-MAD choosing the steps, 6 runs (144 to 151 atoms): 72 to 248 s each on 16 vCPUs (AMD EPYC).", "r²SCAN+rVV10 single point in our DFT code, with a search for lower electronic states, 8 runs (144 to 149 atoms): 112 to 282 s each on 16 vCPUs (AMD EPYC, Intel Xeon).", "search for the step's paths with the learned potential PET-MAD and D3(BJ) (149 atoms): 2,446 s on 16 vCPUs (AMD EPYC).", "r²SCAN+rVV10 relaxation of a molecule in our DFT code, with the learned potential PET-MAD choosing the steps (5 atoms): 19 s on 8 vCPUs (AMD EPYC).", "r²SCAN+rVV10 single point of a molecule in our DFT code, with a search for lower electronic states (5 atoms): 20 s on 8 vCPUs (AMD EPYC).", "r²SCAN+rVV10 search for saddles and their ends in our DFT code, with the learned potential PET-MAD choosing the steps (149 atoms): 952 s on 16 vCPUs (AMD EPYC).", "rev-vdW-DF2 single point of a molecule in our DFT code, with a search for lower electronic states (5 atoms): 10 s on 8 vCPUs (AMD EPYC).", "RPBE single point of a molecule in our DFT code, with a search for lower electronic states (5 atoms): 6 s on 8 vCPUs (AMD EPYC).", "HSE06-D3(BJ) single point of a molecule in our DFT code, with a search for lower electronic states (5 atoms): 15 s on 8 vCPUs (AMD EPYC).", "rev-vdW-DF2 single point in our DFT code, with a search for lower electronic states (144 atoms): 73 s on 16 vCPUs (AMD EPYC).", "RPBE single point in our DFT code, with a search for lower electronic states (144 atoms): 47 s on 16 vCPUs (AMD EPYC).", "HSE06-D3(BJ) single point in our DFT code, with a search for lower electronic states (144 atoms): 20 s on one H200.", "rev-vdW-DF2 single points on 3 structures in our DFT code, with a search for lower electronic states (149 atoms): 538 s on 16 vCPUs (Intel Xeon).", "RPBE single points on 3 structures in our DFT code, with a search for lower electronic states (149 atoms): 272 s on 16 vCPUs (Intel Xeon).", "HSE06-D3(BJ) single points on 3 structures in our DFT code, with a search for lower electronic states (149 atoms): 1,891 s on 16 vCPUs (AMD EPYC).", "r²SCAN+rVV10 force constants by finite differences in our DFT code, 4 runs (144 to 149 atoms): 375 to 3,765 s each on 16 vCPUs (AMD EPYC).", "r²SCAN+rVV10 force constants by finite differences in our DFT code (5 atoms): 48 s on 8 vCPUs (AMD EPYC)."]}